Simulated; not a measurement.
{"formula": "BaAgScTe3", "space_group": "P2_1/m", "property": "surface energy and band edges", "of": {"face": "(1 0 0)", "termination": "Ag, with Te at 0.22 Å beneath it as cut"}, "method": {"name": "r²SCAN+rVV10 on a slab, with HSE06 for the band edges that are marked so", "program": "dft", "known_error": "In our tests on ten faces, ionisation energies were on average 0.4 eV off in HSE06 and 0.8 in r²SCAN, and up to 1.1 and 1.7 too low (MgO), and seven faces' affinities 0.3 and 0.4 eV off on average, and up to 0.9 and 1.2; the surface energy is untested."}, "notes": ["The slab is bare and stoichiometric. A learned potential (PET-OMat) chose its cut and starting positions, from which r²SCAN+rVV10 relaxed it, with its middle held. A reconstruction may have been missed.", "The remaining notes are on the crystal's structure and ground state.", "r²SCAN+rVV10 puts Cu's and Ag's filled d levels too high, so such a compound's gap is typically 0.6 to 1.1 eV too narrow, and can close.", "With spin–orbit coupling a gap in r²SCAN+rVV10 is usually too narrow, so it needn't be nearer the real one than the gap without."], "caution": "Some of these results are doubtful; see the notes after them.", "values": {"surface_energy_J_per_m2": 0.62, "ionisation_energy_eV": 4.48, "electron_affinity_eV": 3.91, "ionisation_energy_hse06_eV": 4.65, "electron_affinity_hse06_eV": 3.68, "gap_at_face_eV": 0.57, "tensile_surface_stress_averaged_over_directions_N_per_m": 0.2, "outer_atoms_move_out_from_slab_middle_A": {"Ag": -0.49}}, "structure": {"cell": {"a": 8.789, "b": 4.396, "c": 10.037, "beta": 106.37}, "sites": [["Ag", "2e", 0.0779, 0.25, 0.0875], ["Ba", "2e", 0.2126, 0.25, 0.7603], ["Sc", "2e", 0.6805, 0.25, 0.6571], ["Te", "2e", 0.104, 0.25, 0.3727], ["Te", "2e", 0.549, 0.25, 0.3536], ["Te", "2e", 0.735, 0.25, 0.9583]], "relaxed_in": "r²SCAN+rVV10", "starting_structure": "a calculated one from the Alexandria database", "slab": {"atoms": 36, "thickness_A": 25.3, "surface_cell": {"a": 4.4, "b": 10.04, "gamma": 90.0}}}, "ground_state": {"method": "r²SCAN+rVV10", "program": "dft", "energy_above_hull_meV_per_atom": 0, "magnetic_order": "none"}, "notes_on_the_results": {"notes": ["Those differ slightly, which adds to the error of any difference between the runs, and can by itself fail a check.", "The cut breaks 9.1 Ba–Te (3.50 Å) and 4.5 Ag–Te (2.93 Å) bonds per nm², besides 4.5 Ag–Ag (2.90 Å) contacts, for the two new faces together.", "The values leave out spin–orbit coupling, which takes the crystal's gap from 0.57 to 0.40 eV, and can move both band edges."]}, "run_times": {"this_property": ["The learned potential PET-OMat, first guess at the structure, which DFT may not use (12 atoms): 11 s on 4 vCPUs (AMD EPYC).", "The learned potential PET-OMat, screening and relaxations of candidate slabs, 3 runs (at most 128 atoms): from 46 s (1 face) to 4.1 min (13 faces) on 16 vCPUs, summing to 5.7 min.", "r²SCAN+rVV10 relaxation in a fixed cell, 6 runs (cell with vacuum): from 34 s (24 atoms, 18 k-points, 5 steps) to 61 s (36 atoms, 12 k-points, 5 steps) on 16 vCPUs (AMD EPYC), summing to 4.6 min.", "r²SCAN+rVV10 single point, 9 runs: from 9 s (12 atoms, 84 k-points) to 49 s (36 atoms, 28 k-points, cell with vacuum) on 16 vCPUs (AMD EPYC), summing to 3.4 min.", "r²SCAN+rVV10 single point, 3 runs (24 atoms, 8 k-points, cell with vacuum): 31 to 40 s each on 4 vCPUs (AMD EPYC), summing to 1.8 min.", "r²SCAN+rVV10 single point with band energies, 3 runs (36 atoms, cell with vacuum): from 64 s (21 k-points, bands at 21 k-points) to 96 s (28 k-points, bands at 26 k-points) on 16 vCPUs (AMD EPYC), summing to 3.8 min.", "r²SCAN+rVV10 single point with band energies, 2 runs (12 atoms, 48 k-points, bands at 1 k-point): 15 to 17 s each on 4 vCPUs (AMD EPYC).", "HSE06 single point, 4 runs: from 39 s (12 atoms, 48 k-points) to 95 s (24 atoms, 8 k-points, cell with vacuum) on 16 vCPUs (AMD EPYC), summing to 5.1 min.", "HSE06 single point (12 atoms, 48 k-points): 2.9 min on 16 vCPUs (AMD EPYC).", "Together these used 6.9 vCPU-hours.", "These runs were for 3 cuts of its faces together."]}}